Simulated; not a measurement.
{"formula": "Y2RuSi", "space_group": "P2_1/m", "property": "orbital make-up of the electronic states", "method": {"name": "r²SCAN, with Löwdin's projections of the states", "program": "our DFT code", "known_error": "In our tests on 61 crystals, our DFT code and VASP agreed within 0.05 eV on a centre and 1 point on a share nine times in ten, but another choice of orbitals often changes a share by 10 to 60% of itself, and typically moves a centre by 0.1 eV, or by 0.3 for an early metal's d and 0.7 for a metal's p."}, "notes": ["Our DFT code projects the states on free atoms' orbitals, made orthogonal by Löwdin's method, and our own script averages over energy, so counts and shares are approximate.", "A shell's centre is the mean energy of the middle 80% of its filled states, over all its element's atoms, and its marks are the means around their 10% and 90% points. Its count includes its share of the bonds, so a formally empty shell has one too.", "Energies are from the Fermi level, and states are counted down to −12 eV, or −17 for Y 4d and Si 3p. A shell may have gaps between its marks, so its centre is a mean and needn't be a level. Weight in a distant band can pull a mark far out, and the centre too.", "Densities of states are of both spins, and are converged to about 5%, except beside narrow peaks and in dips. Those at the Fermi level are averaged over about 0.1 eV, so beside a steep edge they take in its tail.", "The rest of the states lies in shells that aren't named, such as most elements' outer s, or in no orbital, as between the atoms. Most metals' empty p shells aren't projected on, so their neighbours' counts and shares take in part of that weight.", "The d shell of Y is wide enough to take in part of the neighbours' states, so its weight in the filled states and at the Fermi level can be too high."], "values": {"filled_shells": {"Y 4d": {"electrons_per_atom": 2.0, "centre_eV": -2.02, "lower_mark_eV": -5.1, "upper_mark_eV": -0.4}, "Ru 4d": {"electrons_per_atom": 7.6, "centre_eV": -2.17, "lower_mark_eV": -3.6, "upper_mark_eV": -0.9}, "Si 3p": {"electrons_per_atom": 3.0, "centre_eV": -2.79, "lower_mark_eV": -4.1, "upper_mark_eV": -0.6}}, "states_at_the_fermi_level_per_eV_per_atom": 0.58, "mean_states_per_eV_per_atom_in_ranges_from_the_fermi_level": {"−1.5 to 0 eV": 0.69, "−0.3 to 0 eV": 0.6, "0 to 0.3 eV": 0.74, "0 to 1.5 eV": 0.8}, "shares_at_the_fermi_level_percent": {"Y 4d": 46, "Ru 4d": 22, "Si 3p": 16, "the rest": 16}, "states_at_the_fermi_level_per_eV_per_atom_of_its_element": {"Y 4d": 0.53, "Ru 4d": 0.51, "Si 3p": 0.37}}, "structure": {"cell": {"a": 5.901, "b": 3.753, "c": 8.343, "beta": 108}, "sites": [["Y", "2e", 0.2041, 0.25, 0.42], ["Y", "2e", 0.7217, 0.25, 0.9397], ["Ru", "2e", 0.1314, 0.25, 0.7805], ["Si", "2e", 0.6469, 0.25, 0.2819]], "relaxed_in": "r²SCAN", "starting_structure": "a calculated one from the Alexandria database"}, "ground_state": {"method": "r²SCAN", "program": "our DFT code", "energy_above_hull_meV_per_atom": 72, "magnetic_order": "none"}, "notes_on_the_results": {"notes": ["Within 1.5 eV of the Fermi level the density of states, per eV and atom and averaged over about 0.1 eV, is highest (1.03) at +0.65 eV. Within 1.5 eV of the Fermi level it is lowest (0.54) at −1.35 eV."]}, "run_times": {"this_property": ["Our DFT code, r²SCAN single point with density of states (8 atoms, 350 k-points, 1,944-point k-mesh for the density of states): 55 s on 16 vCPUs (Intel Xeon)."]}}